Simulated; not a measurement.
{"formula": "Li2RuF6", "space_group": "P4_2/mnm", "property": "refractive index and optical absorption", "method": {"name": "r²SCAN by independent particles, moved to HSE06's gap, without excitons, local fields, phonons or spin–orbit coupling", "program": "dft", "known_error": "We have no test on magnets, and in our tests on 54 other crystals with direct gaps over 1.2 eV, it missed the refractive index measured below the gap by 3% on average."}, "notes": ["The onsets share the error of HSE06's gap. In our one test on a magnet of a 4d or 5d metal HSE06's gap was about 2 eV wider than the measured one, and in 44 magnetic insulators of 3d metals it missed by 0.7 eV on average.", "The remaining notes are on the crystal's structure and ground state.", "r²SCAN can choose the wrong magnetic order, or give one to a crystal that really has none."], "caution": "Some of these results are doubtful; see the notes after them.", "values": {"refractive_index_at_long_wavelengths": 1.62, "electronic_permittivity": 2.64, "refractive_index_at_589_nm": 1.65, "refractive_index_at_589_nm_by_polarisation": {"across c": 1.63, "along c": 1.67}, "birefringence_at_long_wavelengths": 0.034, "birefringence_at_589_nm": 0.036, "abbe_number": null, "onset_of_direct_absorption_at_1_per_μm_eV": 3.54, "onset_above_band_gap_eV": 0.89, "onset_of_direct_absorption_at_10_per_μm_eV": 6.05, "direct_absorption_at_589_nm_per_μm": 0, "efficiency_of_an_ideal_solar_cell_0.5_μm_thick_by_direct_absorption_percent": 0.3}, "structure": {"cell": {"a": 4.601, "c": 9.136}, "sites": [["Li", "4e", 0, 0, 0.3317], ["Ru", "2a", 0, 0, 0], ["F", "4f", 0.2907, 0.2907, 0], ["F", "8j", 0.3039, 0.3039, 0.3392]], "relaxed_in": "r²SCAN", "starting_structure": "a calculated one from the Materials Project"}, "ground_state": {"method": "r²SCAN", "program": "dft", "energy_above_hull_meV_per_atom": 0, "magnetic_order": "antiferromagnetic"}, "notes_on_the_results": {"notes": ["Every transition is moved up by 1.88 eV, which makes the least direct gap 2.69 eV, as in HSE06. The band gap in HSE06 is 2.65 eV, and without phonons nothing is absorbed between the two.", "The transition across r²SCAN's least direct gap is forbidden or nearly so: its Kane energy 2|p|²/m is under 0.01 eV. No transition at that point up to 3.0 eV higher has a mean Kane energy of 1 eV.", "Direct absorption that is under 1 per μm, but can still matter in a thick piece, begins at the least direct gap of 2.69 eV.", "Some polarisation reaches 1 per μm at 3.53 eV, but from 3.62 to 4.08 eV none does, and only at 4.14 eV do they all. By axis, it is first reached at 3.53 eV across c and 4.14 eV along c. In between, the strongest absorption falls back to 0.00 per μm, at 3.80 eV.", "Up to 10 eV, the mean ε₂, smoothed, has 5 peaks, of which the lowest in energy and the most prominent are 0.27 at 4.2 eV, 2.9 at 6.3 eV, 3.0 at 8.6 eV and 4.3 at 9.4 eV.", "The mean index rises by 0.0169 from 656 to 486 nm, for an Abbe number of 38.2, which doesn't count, since the crystal absorbs at or near those wavelengths.", "Sunlight (AM1.5G) offers 4.5 mA/cm² above the band gap of 2.65 eV, of which a film 500 nm thick on a mirror, with no reflection at its front, absorbs 0.2. With only the radiative loss of a perfect absorber with that gap, a film's efficiency would be 0.3%. That is as uncertain as the absorption near the edge.", "The shift exceeds the gap that it corrects, so the strength of the absorption near the edge is uncertain. Where that absorption is strong, the index is uncertain too, even at long wavelengths. In a magnet one shift for all transitions is crude, and those within an ion's own shell, which colour many such crystals, are missing.", "The order of its spins splits polarisations that the given structure makes alike, so the spread of the onsets is unsure, and the birefringence may owe something to that order.", "A weaker band lies below the main absorption, and the onset at 1 per μm may be either's.", "The remaining notes are on the crystal's structure and ground state.", "Without a U, the gap in r²SCAN of a compound with moments on an open d shell can be several times too narrow.", "The ground state leaves out spin–orbit coupling, which is strong on Ru, and can change or remove the moments, and with them the order and any gap."]}, "run_times": {"this_property": ["HSE06 single point (36 atoms, 32 k-points, spin-polarised): 39 s on 16 vCPUs (AMD EPYC).", "r²SCAN single point with independent-particle optics, 2 runs (36 atoms, 96 k-points, spin-polarised): 25 s (1 k-point for the optics, 64 empty bands) and 36 min (112 empty bands) on 16 vCPUs (AMD EPYC).", "Together these used 9.8 vCPU-hours."]}}